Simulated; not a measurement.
{"formula": "Na5GdMo4O16", "space_group": "I4_1/a", "property": "relaxed structure and formation energy", "method": {"name": "r²SCAN", "program": "dft", "known_error": "On oxides and halides in our tests, it missed measured formation enthalpies by 0.07 eV per atom and volumes by 1% on average. Its competing phases and elements may have used any of our builds. Put on one zero, their energies agreed within 0.13 meV per atom in nine of ten, but about one magnetic run in fifty ended in another state."}, "notes": ["A learned potential took the relaxation's first steps, and DFT finished it. No distortion of lower symmetry was looked for, except any that an order of spins or orbitals brings, so the crystal may be unstable against one.", "The hull is built from a list of measured and predicted phases of these elements, in the same method. Most of those were relaxed by a learned potential and then loosely by DFT, which in a few left the potential's cell as it was.", "In our tests the cohesive energies of 22 transition metals missed by 0.4 eV per atom on average, and a compound carries its elements' errors in proportion.", "A label such as Na1 counts that element's sites, in the structure's order.", "The formation energy is relative to bcc Na, ferromagnetic hcp Gd, bcc Mo and O₂ molecules.", "Our list of phases has no other structure of this formula, so none was compared.", "In a wide-gap oxide of Ti, V, Nb, Ta, Mo or W, the gap in r²SCAN is typically 0 to 15% below the measured edge of absorption, by our tests.", "r²SCAN can choose the wrong magnetic order, or give one to a crystal that really has none."], "caution": "Some of these results are doubtful; see the notes after them.", "structure": {"origin_choice": 2, "cell": {"a": 11.432, "c": 11.368}, "sites": [["Na", "4a", 0, 0.25, 0.125], ["Na", "16f", 0.1215, 0.0459, 0.843], ["Gd", "4b", 0, 0.25, 0.625], ["Mo", "16f", 0.0943, 0.0686, 0.3611], ["O", "16f", 0.0297, 0.3983, 0.2746], ["O", "16f", 0.061, 0.3636, 0.7913], ["O", "16f", 0.0838, 0.4313, 0.562], ["O", "16f", 0.1803, 0.4656, 0.9822]], "relaxed_in": "r²SCAN", "before_relaxation": {"source": "a calculated one from the Materials Project", "space_group": "I4_1/a", "origin_choice": 2, "cell": {"a": 11.399, "c": 11.336}, "sites": [["Na", "4a", 0, 0.25, 0.125], ["Na", "16f", 0.1215, 0.0452, 0.8426], ["Gd", "4b", 0, 0.25, 0.625], ["Mo", "16f", 0.0945, 0.0689, 0.361], ["O", "16f", 0.0298, 0.3978, 0.2744], ["O", "16f", 0.0603, 0.3645, 0.7914], ["O", "16f", 0.0842, 0.4313, 0.5616], ["O", "16f", 0.1801, 0.4658, 0.9826]]}}, "values": {"formation_energy_eV_per_atom": -2.409, "energy_above_hull_meV_per_atom": 0, "cohesive_energy_eV_per_atom": 5.39, "band_gap_eV": 4.32, "gap_is_direct": true, "least_direct_gap_eV": 4.32, "density_g_per_cm3": 4.08, "volume_Å3_per_atom": 14.28, "magnetic_order": "ferromagnetic", "kind_of_order_is_decided_in_this_method": false, "net_moment_μB_per_formula_unit": 7.0, "dimensions_of_bonding": 3, "is_polar": false, "nearest_neighbours_Å": {"Mo–O": 1.74, "Na–O": 2.29, "Gd–O": 2.39}, "neighbours": {"Na1": "4 O at 2.42 Å [NaO₄ tetrahedron, angles 91 to 119°]", "Na2": "6 O at 2.29 to 2.52 Å", "Gd": "8 O (4 at 2.39 and 4 at 2.40 Å) [GdO₈ triangular dodecahedron]", "Mo": "4 O at 1.74 to 1.80 Å [MoO₄ tetrahedron, angles 106 to 114°]", "O1": "1 Mo at 1.77 Å and 3 Na (1 at 2.39, 1 at 2.42 and 1 at 2.52 Å)", "O2 and O3": "1 Mo at 1.78 to 1.80 Å, 1 Gd at 2.39 to 2.40 Å and 1 Na at 2.34 to 2.40 Å", "O4": "1 Mo at 1.74 Å and 2 Na at 2.29 and 2.44 Å"}, "shortest_distances_of_other_pairs_Å": {"Na–Mo": 3.51, "Na–Na": 3.6, "Na–Gd": 3.68, "Gd–Mo": 3.8, "Mo–Mo": 3.95}, "lowest_mixture_of_other_formulas": [{"formula": "Na2MoO4", "space_group": "Fd-3m", "share_of_atoms": 0.538, "formation_energy_eV_per_atom": -2.239, "structure_is_from": "the Materials Project"}, {"formula": "NaGdMo2O8", "space_group": "I-4", "share_of_atoms": 0.462, "formation_energy_eV_per_atom": -2.606, "structure_is_by_analogy": true}], "energy_above_that_mixture_meV_per_atom": -1}, "notes_on_the_results": {"notes": ["The lowest orders that were compared lie within 1 meV per magnetic atom of each other, so in this method the crystal would order only below about 10 K, if at all, unless other pairs of spins couple more strongly.", "Through its 4 O, Na1 shares corners with 8 Na (Na–O–Na 99 to 116°) and 4 Mo. Through its 6 O, Na2 shares edges with 2 Na and 1 Gd, and corners with 2 Na (Na–O–Na 99 to 116°) and 6 Mo. Through its 8 O, Gd shares edges with 4 Na, and corners with 8 Mo. Through its 4 O, Mo shares corners with 7 Na and 2 Gd.", "The relaxed crystal is itself among the listed phases, one from the Materials Project, and the Materials Project or the COD lists a sample in its space group.", "The magnetic order is undecided, since the lowest states are too close to rank with confidence.", "The band gap is direct, at Γ. Both edges of the gap belong to the majority spin."]}, "run_times": {"relaxation_and_ground_state": ["The learned potential PET-OMat, first guess at the structure, which DFT may not use (52 atoms): 10 s on 4 vCPUs (Intel Xeon).", "r²SCAN single point, 6 runs (spin-polarised): from 22 s (52 atoms, 16 k-points) to 48 s (52 atoms, 4×4×4 k-mesh) on 16 vCPUs (AMD EPYC), summing to 3.0 min.", "r²SCAN single point, 2 runs (52 atoms, 2×2×2 k-mesh, spin-polarised, light settings): 17 to 31 s each on 4 vCPUs (AMD EPYC).", "r²SCAN relaxation (52 atoms, 16 k-points, spin-polarised, 6 steps): 29 s on 16 vCPUs (AMD EPYC).", "r²SCAN single point with band energies, 2 runs (52 atoms, 4×4×4 k-mesh, spin-polarised): 38 s (bands at 3 k-points) and 65 s (bands at 33 k-points) on 16 vCPUs (AMD EPYC).", "Together these used 88 vCPU-minutes."]}}